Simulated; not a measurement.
{"formula": "Ba2Ti6O11N2", "space_group": "Cm", "property": "orbital make-up of the electronic states", "method": {"name": "r²SCAN, with Löwdin's projections of the states", "program": "our DFT code", "known_error": "In our tests on 61 crystals, our DFT code and VASP agreed within 0.05 eV on a centre and 1 point on a share nine times in ten, but another choice of orbitals often changes a share by 10 to 60% of itself, and typically moves a centre by 0.1 eV, or by 0.3 for an early metal's d and 0.7 for a metal's p."}, "notes": ["Our DFT code projects the states on free atoms' orbitals, made orthogonal by Löwdin's method, and our own script averages over energy, so counts and shares are approximate.", "A shell's centre is the mean energy of the middle 80% of its filled states, over all its element's atoms, and its marks are the means around their 10% and 90% points. Its count includes its share of the bonds, so a formally empty shell has one too.", "What a shell has below the lowest energy that is counted, as in the 2s bands of N, O and F, is left out, so its count can be short.", "Energies are from the valence-band top, and states are counted down to −12 eV, or −17 for Ba 5p. A shell may have gaps between its marks, so its centre is a mean and needn't be a level. Weight in a distant band can pull a mark far out, and the centre too.", "The shares of the highest filled and the lowest empty state are means over any states that are degenerate with them. Those within 0.3 eV can differ, since a flatter band nearby can outweigh that state.", "The rest of the states lies in shells that aren't named, such as most elements' outer s, or in no orbital, as between the atoms. Most metals' empty p shells aren't projected on, so their neighbours' counts and shares take in part of that weight.", "The empty d shell of Ba is projected on for the shares, and not for the counts.", "The d shell of Ba is wide enough to take in part of the neighbours' states, so its weight in the filled states can be too high.", "These states are calculated without spin–orbit coupling, which would split Ba 5p.", "The remaining notes are on the crystal's structure and ground state.", "The gap in r²SCAN is typically 20 to 30% too narrow, by our tests."], "caution": "The crystal's structure or ground state is in some doubt; see the notes after the results.", "values": {"filled_shells": {"Ba 5p": {"electrons_per_atom": 5.9, "centre_eV": -11.01, "lower_mark_eV": -11.3, "upper_mark_eV": -10.0}, "Ti 3d": {"electrons_per_atom": 2.0, "centre_eV": -3.31, "lower_mark_eV": -4.9, "upper_mark_eV": -1.1}, "O 2p": {"electrons_per_atom": 5.0, "centre_eV": -2.97, "lower_mark_eV": -4.8, "upper_mark_eV": -1.4}, "N 2p": {"electrons_per_atom": 4.1, "centre_eV": -1.34, "lower_mark_eV": -3.3, "upper_mark_eV": -0.2}}, "shares_within_0.3_eV_of_the_valence_band_top_percent": {"N 2p": 56, "O 2p": 25, "Ti 3d": 15, "Ba 5d": 2, "the rest": 3}, "shares_within_0.3_eV_of_the_conduction_band_bottom_percent": {"Ti 3d": 90, "O 2p": 6, "Ba 5d": 2, "N 2p": 1, "the rest": 2}, "shares_of_the_highest_filled_state_percent": {"N 2p": 63, "O 2p": 24, "Ti 3d": 8, "Ba 5d": 2, "the rest": 3}, "shares_of_the_lowest_empty_state_percent": {"Ti 3d": 91, "O 2p": 7, "Ba 5d": 1, "the rest": 1}}, "structure": {"cell": {"a": 15.396, "b": 3.874, "c": 9.194, "beta": 97.98}, "sites": [["Ba", "2a", 0, 0, 0], ["Ba", "2a", 0.099, 0, 0.5383], ["Ti", "2a", 0.3026, 0, 0.9843], ["Ti", "2a", 0.3832, 0, 0.3237], ["Ti", "2a", 0.435, 0, 0.6761], ["Ti", "2a", 0.6652, 0, 0.8581], ["Ti", "2a", 0.7226, 0, 0.2031], ["Ti", "2a", 0.7901, 0, 0.5362], ["O", "2a", 0.2546, 0, 0.1928], ["O", "2a", 0.3079, 0, 0.5186], ["O", "2a", 0.3838, 0, 0.8536], ["O", "2a", 0.4262, 0, 0.1552], ["O", "2a", 0.4762, 0, 0.4687], ["O", "2a", 0.6263, 0, 0.067], ["O", "2a", 0.6834, 0, 0.3806], ["O", "2a", 0.718, 0, 0.6711], ["O", "2a", 0.7952, 0, 0.0152], ["O", "2a", 0.8494, 0, 0.3356], ["O", "2a", 0.909, 0, 0.6475], ["N", "2a", 0.1918, 0, 0.8751], ["N", "2a", 0.549, 0, 0.7643]], "relaxed_in": "r²SCAN", "starting_structure": "a calculated one from the Alexandria database"}, "ground_state": {"method": "r²SCAN", "program": "our DFT code", "energy_above_hull_meV_per_atom": 26, "magnetic_order": "none"}, "notes_on_the_results": {"notes": ["The highest energy at which Ba 5p holds most of the states is −10.61 eV, and the next band begins 5.15 eV above that.", "The remaining notes are on the crystal's structure and ground state.", "Another structure of this formula, one from the Materials Project in space group Cm too but with its atoms arranged differently, lies 10 meV per atom below the crystal."]}, "run_times": {"this_property": ["Our DFT code, r²SCAN single point with density of states, 2 runs (21 atoms, 147 k-points, 1,350-point k-mesh for the density of states): 91 s to 2.4 min each on 16 vCPUs (AMD EPYC).", "Of these, the runs added for the analysis of the shells (methods run: r²SCAN) used 24 vCPU-minutes.", "Of these, the runs added for the analysis of the band edges (methods run: r²SCAN) used 39 vCPU-minutes.", "A calculation may also rest on runs that weren't added for it."]}}